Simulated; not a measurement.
{"formula": "SrSF", "space_group": "Cmce", "property": "effective masses", "method": {"name": "r²SCAN without spin–orbit coupling or phonons, as the bare bands' conductivity masses, averaged over each edge's carriers at 300 K", "program": "The DFT code and BoltzTraP2 26.3.1", "known_error": "In our tests against HSE06 with spin–orbit coupling, r²SCAN's mean masses were 8% off for the electrons of 12 semiconductors and 13% off for the holes of nine, which were mostly too light."}, "notes": ["A carrier's mass is the harmonic mean over directions.", "The distance to the next band is the least at one k-point, among the states within 0.1 eV of the edge.", "Values are capped at 50 mₑ. A heavier mass is only rough, and the interpolation's noise can make it far too light.", "Coordinates of k are in the reciprocal axes of the conventional cell.", "The remaining notes are on the crystal's structure and ground state.", "The gap in r²SCAN is typically 20 to 30% too narrow, by our tests."], "structure": {"cell": {"a": 13.201, "b": 6.047, "c": 6.042}, "sites": [["Sr", "8d", 0.1489, 0, 0], ["S", "8f", 0, 0.1234, 0.3766], ["F", "8e", 0.25, 0.2573, 0.25]], "relaxed_in": "r²SCAN", "starting_structure": "a calculated one from the Alexandria database"}, "values": {"electron_mass_mₑ": 0.72, "electron_masses_by_direction_mₑ": {"along c": 0.48, "along b": 0.48, "along a": "over 50"}, "electron_density_of_states_mass_mₑ": 9.3, "effective_density_of_conduction_states_at_300_K_per_cm3": 7.1e+20, "conduction_bottom_at": "near k = (0.95, 0.27, 0.25)", "distance_to_the_next_conduction_band_eV": 0.0, "hole_mass_mₑ": 0.8, "hole_masses_by_direction_mₑ": {"along c": 0.53, "along b": 0.53, "along a": "over 50"}, "hole_density_of_states_mass_mₑ": 1.9, "effective_density_of_valence_states_at_300_K_per_cm3": 6.6e+19, "valence_top_at": "zone-boundary point k = (1, 0, 0)", "distance_to_the_next_valence_band_eV": 1.19}, "ground_state": {"method": "r²SCAN", "program": "dft", "energy_above_hull_meV_per_atom": 13, "magnetic_order": "none"}, "notes_on_the_results": {"notes": ["Electrons, whose edge lies at a point near k = (0.95, 0.27, 0.25): 0.48 mₑ along c, 0.48 along b and over 55 along a, with a harmonic mean of 0.72. Their density-of-states mass, with all bands and valleys, is 9.26 mₑ. At the edge's own wavevector, the next band lies 1.12 eV higher. Among the states within 0.1 eV of the edge, that vertical distance falls to zero.", "Holes, whose edge lies at the zone-boundary point k = (1, 0, 0): 0.53 mₑ along c, 0.53 along b and 140 along a, with a harmonic mean of 0.80. Their density-of-states mass, with all bands and valleys, is 1.90 mₑ. At the edge's own wavevector, the next band lies 1.30 eV lower. Among the states within 0.1 eV of the edge, that vertical distance falls to about 1.19 eV."]}, "run_times": {"this_property": ["r²SCAN single point with band energies, 2 runs (12 atoms, 36 k-points): 6 s (bands at 1 k-point) and 14 s (bands at 42 k-points) on 4 vCPUs (AMD EPYC).", "r²SCAN single point with band energies, 5 runs (12 atoms, 36 k-points): from 11 s (bands at 264 k-points) to 16 s (bands at 260 k-points) on 16 vCPUs (AMD EPYC), summing to 62 s.", "BoltzTraP2, band interpolation and Boltzmann transport (12 atoms, 3 bands, 783 irreducible k-points): 23 s on 4 vCPUs (AMD EPYC).", "Together these used 19 vCPU-minutes."]}}